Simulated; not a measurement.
{"material": "amorphous SiO₂/largely crystalline HfO₂ with an oxide layer of B, at 10.9×10¹⁴ cations/cm²", "family": "thinner and thicker dipole layers between amorphous silica and largely crystalline hafnia", "design": {"dopant": "B", "codopant": null, "share": 50, "cations": 12}, "added_cations_1e14_per_cm2": {"B": 10.88}, "method": "Learned potentials made this structure. NEP89 quenched the two films, and PET-MAD relaxed them, and then, with every mass set to 25 u, melted the middle of the stack at 5000 K, held it at 3200 K for 4.5 ps, cooled it to 1400 K in 9 ps and then to 100 K, and relaxed it. r²SCAN at 500 eV (PAW, Γ point, dipole correction) then relaxed it for up to 12 steps, towards 0.12 eV/Å. Atoms tagged 0 stayed where the potentials put them, and those tagged 2 moved as one body. The undoped stacks' and crystalline oxides' values were calculated beforehand in the DFT code, with the same PAW files. A threshold shift is the vacuum step of a blank, which is the same stack with a layer of HfO₂, less this stack's. The blank's layer has as many cations as this one. What HSE06 adds to the blank is taken from a blank with eight. No cell was tested for whether bonds still join the silica to the hafnia.", "check_against_measurements": "At this dose the method failed its check. With La, Al and Y, mean shifts from the blank were 0.37 V off, where predicting no shift gives 0.29, though the three came out in the measured order. From the stack with no layer, which wasn't the check's zero, they were 0.20 V off. The measured values were interpolated or scaled from other doses, and the other elements and quantities are unchecked at this one. No measured shift was compared for B.", "limits": "There is no silicon channel, gate metal or fixed charge, and the layer was put at the interface by hand. The potentials have no explicit long-range electrostatics. PET-MAD's energies favour large dipoles more than r²SCAN's do, so it probably exaggerates differences between layers. The slab's free faces can set its gap. The melt's height is fixed by an assumed volume for each oxide, which the added thickness mostly repeats.", "note": "This is one small glass. Its step scatters from glass to glass by 0.6 to 1.2 V, depending on the layer, so only the mean of many is a prediction. A state's shares are as the DFT code divides it among the atoms, and another division would give other shares.", "zero_of_the_shifts": "The blank only adds HfO₂ to HfO₂, which should shift nothing, yet its vacuum step lies 0.41 ± 0.05 V from that of the stack with no layer, for an unknown cause. So the zero of these shifts is unsure by about that much, and those from the blank were mostly more negative than the measured ones. This layer's mean shift is negative from the blank and positive from the stack with no layer, so the calculation doesn't show which way it moves a threshold.", "threshold_shift_of_all_cells_V": {"mean": -0.184, "standard_error": 0.105, "cells": 127, "mean_from_the_stack_with_no_layer": 0.22}, "r2SCAN": {"vacuum_step_hafnia_less_silica_eV": -2.485, "slab_gap_eV": 3.863, "highest_filled_state_shares": {"O": 0.95, "Si": 0.01, "Hf": 0.0, "B": 0.04}, "lowest_empty_state_shares": {"O": 0.39, "Si": 0.0, "Hf": 0.6, "B": 0.01}, "threshold_shift_V": 0.398, "largest_force_left_eV_per_angstrom": 0.094, "dopants": {"B": {"effective_coordination_number": 3.05, "oxygen_bond_angstrom": 1.38, "share_of_its_oxygens_on_Si": 0.19, "share_of_its_oxygens_on_Hf": 0.56}}, "Si_O_Si_bridges": 44, "oxygens_on_one_Si": 8, "O_O_bonds": 0}, "structure_from_the_learned_potentials": {"cell_angstrom": [10.5, 10.5, 30.0], "elements": "O O Si O Si O O O O O Si Si O O O O O O O Si O O Si O O O O O Si O O O O Si O Si O Si O O Si O O O Si O O O Si O Si Si Si Si Si O O O O O O O O O Si Si Si Si O Si O Si O O O Hf O O O O O O O Hf Hf O O O O O Hf Hf O O O O O O Hf Hf O O Hf O Hf O O Hf Hf O Hf Hf O O Hf O Hf O O Hf O O O O O O Hf O Hf O O Hf O O O Hf O Hf Hf O O Hf Hf O B O O O B O B O O B B B O O O O B B B O O O B O O O B O B O", "tags": "111011001000011111000100110010101011101010011011010000000011000001111111212212121112222111212211112111111221122112221222212122221122111211222112111111111111111111111111111111", "positions_angstrom": [[2.306, 3.352, 12.005], [10.268, 4.656, 9.683], [2.264, 0.445, 9.603], [2.556, 7.418, 8.838], [1.457, 2.002, 11.854], [8.128, 1.987, 13.728], [2.048, 0.667, 8.011], [3.734, 3.728, 6.078], [1.542, 9.549, 9.984], [0.396, 8.59, 7.794], [4.088, 7.032, 8.488], [5.14, 9.681, 6.959], [4.251, 5.845, 7.4], [0.615, 9.992, 14.31], [3.816, 0.341, 10.112], [7.33, 4.101, 12.652], [0.181, 7.305, 10.027], [1.0, 5.613, 11.824], [7.866, 5.01, 7.689], [4.957, 4.532, 6.762], [5.914, 10.472, 8.161], [8.244, 10.494, 9.402], [1.022, 4.642, 8.651], [4.654, 8.32, 7.698], [6.221, 1.414, 10.373], [6.101, 9.259, 10.307], [7.579, 8.41, 7.989], [7.849, 2.363, 8.428], [9.062, 1.535, 12.496], [9.134, 9.117, 5.917], [2.208, 5.016, 19.006], [1.551, 3.405, 7.74], [7.12, 4.362, 10.051], [1.189, 8.236, 9.142], [5.3, 0.036, 12.394], [10.292, 5.913, 10.766], [4.177, 7.917, 11.876], [7.139, 3.821, 8.508], [3.756, 5.406, 11.787], [9.204, 5.132, 5.546], [2.336, 4.815, 11.332], [6.347, 9.361, 5.883], [3.873, 10.435, 6.286], [2.287, 4.848, 9.685], [5.288, 0.143, 10.78], [7.524, 7.031, 5.802], [6.304, 6.26, 11.826], [1.429, 1.664, 10.264], [2.306, 0.413, 6.428], [2.19, 0.708, 12.455], [7.704, 5.474, 6.14], [7.001, 9.549, 8.984], [0.225, 5.644, 5.933], [2.143, 3.384, 6.198], [7.676, 8.526, 6.364], [5.615, 3.677, 7.979], [6.231, 4.824, 5.734], [2.024, 1.841, 5.694], [4.943, 6.62, 9.746], [8.656, 2.054, 11.01], [0.423, 7.21, 5.477], [0.58, 5.734, 7.527], [1.295, 9.807, 5.762], [1.266, 4.502, 5.369], [0.193, 8.676, 6.202], [4.81, 6.544, 11.346], [7.414, 5.136, 11.451], [7.756, 1.488, 9.817], [8.829, 5.94, 11.412], [7.356, 3.382, 14.093], [8.245, 4.261, 15.124], [2.12, 10.3, 13.77], [9.15, 6.872, 22.797], [0.752, 0.934, 17.189], [7.4, 9.625, 24.57], [5.653, 8.336, 24.19], [5.312, 3.062, 18.755], [2.155, 4.353, 22.607], [3.948, 0.146, 20.976], [3.904, 1.942, 24.629], [2.257, 8.686, 16.398], [7.214, 8.109, 20.581], [7.411, 4.514, 18.997], [9.156, 3.094, 24.195], [0.402, 0.509, 23.096], [5.658, 4.344, 22.61], [0.406, 1.943, 24.624], [7.421, 0.078, 21.007], [0.395, 10.378, 20.384], [3.952, 1.6, 17.177], [9.151, 8.337, 24.189], [8.911, 9.522, 20.066], [3.898, 9.627, 24.564], [7.402, 7.185, 24.617], [5.82, 0.492, 19.077], [6.044, 5.24, 16.945], [4.078, 5.741, 20.968], [5.037, 5.981, 18.982], [7.402, 5.754, 23.09], [7.262, 2.044, 18.809], [8.817, 0.722, 18.944], [9.026, 10.412, 12.504], [5.707, 9.572, 20.512], [8.456, 6.584, 17.123], [2.191, 9.273, 20.389], [3.899, 7.187, 24.616], [3.902, 4.382, 24.562], [2.016, 3.837, 20.552], [0.134, 1.64, 18.885], [0.398, 9.628, 24.561], [3.9, 5.756, 23.09], [8.156, 4.619, 17.041], [7.587, 5.794, 20.982], [7.406, 1.94, 24.631], [3.903, 0.509, 23.102], [0.404, 4.383, 24.558], [5.046, 3.266, 16.477], [5.656, 9.595, 22.612], [2.153, 6.875, 22.792], [5.656, 3.091, 24.197], [2.155, 1.623, 22.808], [7.359, 2.943, 20.753], [5.652, 6.869, 22.8], [4.191, 8.028, 20.148], [2.15, 9.599, 22.607], [9.154, 4.348, 22.607], [2.155, 3.094, 24.193], [5.655, 1.62, 22.815], [3.967, 1.535, 19.259], [0.054, 5.961, 18.703], [9.153, 1.623, 22.811], [7.404, 0.506, 23.104], [0.3, 5.529, 20.968], [2.862, 10.187, 18.765], [3.954, 3.092, 20.756], [2.151, 8.339, 24.186], [2.655, 6.522, 15.505], [5.679, 4.258, 20.368], [0.401, 5.758, 23.085], [7.407, 4.381, 24.565], [9.146, 9.598, 22.61], [9.02, 4.158, 20.388], [2.463, 0.129, 16.75], [0.403, 7.187, 24.612], [3.929, 8.49, 13.08], [9.375, 3.238, 18.431], [1.268, 5.176, 16.83], [9.341, 7.344, 20.243], [10.5, 8.763, 14.457], [2.954, 0.556, 14.893], [1.852, 7.653, 15.626], [4.976, 8.789, 13.918], [7.082, 2.685, 16.984], [1.192, 5.387, 18.165], [0.189, 6.629, 19.983], [7.836, 7.641, 17.694], [7.128, 9.618, 13.723], [8.396, 8.746, 18.266], [2.658, 8.822, 13.37], [0.054, 2.149, 12.63], [8.04, 7.039, 20.594], [5.847, 9.669, 13.329], [2.486, 5.322, 16.131], [1.186, 7.654, 20.063], [5.856, 3.151, 14.687], [2.067, 2.223, 19.285], [4.374, 6.682, 20.015], [6.42, 7.497, 17.854], [0.139, 2.934, 20.654], [9.194, 8.641, 14.09], [5.845, 6.262, 17.825], [3.441, 4.373, 16.161], [8.451, 9.573, 13.423], [0.643, 7.677, 14.966]]}, "structure_after_r2SCAN": {"cell_angstrom": [10.5, 10.5, 30.0], "elements": "O O Si O Si O O O O O Si Si O O O O O O O Si O O Si O O O O O Si O O O O Si O Si O Si O O Si O O O Si O O O Si O Si Si Si Si Si O O O O O O O O O Si Si Si Si O Si O Si O O O Hf O O O O O O O Hf Hf O O O O O Hf Hf O O O O O O Hf Hf O O Hf O Hf O O Hf Hf O Hf Hf O O Hf O Hf O O Hf O O O O O O Hf O Hf O O Hf O O O Hf O Hf Hf O O Hf Hf O B O O O B O B O O B B B O O O O B B B O O O B O O O B O B O", "tags": "111011001000011111000100110010101011101010011011010000000011000001111111212212121112222111212211112111111221122112221222212122221122111211222112111111111111111111111111111111", "positions_angstrom": [[2.367, 3.372, 12.002], [10.274, 4.641, 9.689], [2.291, 0.427, 9.603], [2.556, 7.418, 8.838], [1.533, 2.012, 11.907], [8.244, 2.081, 13.79], [2.048, 0.667, 8.011], [3.734, 3.728, 6.078], [1.557, 9.541, 9.992], [0.396, 8.59, 7.794], [4.088, 7.032, 8.488], [5.14, 9.681, 6.959], [4.251, 5.845, 7.4], [0.779, 10.095, 14.516], [3.834, 0.324, 10.151], [7.378, 4.179, 12.737], [0.183, 7.301, 10.023], [1.012, 5.609, 11.814], [7.866, 5.01, 7.689], [4.957, 4.532, 6.762], [5.914, 10.472, 8.161], [8.244, 10.494, 9.412], [1.022, 4.642, 8.651], [4.654, 8.32, 7.698], [6.235, 1.412, 10.384], [6.11, 9.256, 10.312], [7.579, 8.41, 7.989], [7.849, 2.363, 8.428], [9.13, 1.576, 12.534], [9.134, 9.117, 5.917], [2.472, 5.025, 19.245], [1.551, 3.405, 7.74], [7.129, 4.342, 10.077], [1.189, 8.236, 9.142], [5.389, 0.023, 12.423], [10.302, 5.909, 10.757], [4.166, 7.919, 11.913], [7.139, 3.821, 8.508], [3.772, 5.424, 11.777], [9.204, 5.132, 5.546], [2.357, 4.826, 11.32], [6.347, 9.361, 5.883], [3.873, 10.435, 6.286], [2.293, 4.85, 9.679], [5.315, 0.137, 10.806], [7.524, 7.031, 5.802], [6.312, 6.27, 11.825], [1.481, 1.619, 10.336], [2.306, 0.413, 6.428], [2.295, 0.806, 12.635], [7.704, 5.474, 6.14], [7.001, 9.549, 8.984], [0.225, 5.644, 5.933], [2.143, 3.384, 6.198], [7.676, 8.526, 6.364], [5.615, 3.677, 7.979], [6.231, 4.824, 5.734], [2.024, 1.841, 5.694], [4.95, 6.652, 9.752], [8.665, 2.029, 11.047], [0.423, 7.21, 5.477], [0.58, 5.734, 7.527], [1.295, 9.807, 5.762], [1.266, 4.502, 5.369], [0.193, 8.676, 6.202], [4.82, 6.567, 11.346], [7.426, 5.146, 11.465], [7.77, 1.491, 9.828], [8.843, 5.94, 11.414], [7.498, 3.478, 14.182], [8.403, 4.343, 15.228], [2.274, 10.376, 13.933], [9.486, 6.845, 23.044], [1.086, 1.018, 17.434], [7.736, 9.597, 24.817], [5.988, 8.308, 24.438], [5.671, 3.088, 18.964], [2.49, 4.325, 22.854], [4.275, 0.134, 21.206], [4.24, 1.915, 24.876], [2.435, 8.748, 16.608], [7.533, 8.113, 20.867], [7.769, 4.622, 19.155], [9.492, 3.066, 24.442], [0.737, 0.481, 23.343], [5.994, 4.316, 22.857], [0.742, 1.915, 24.871], [7.738, 0.077, 21.265], [0.738, 10.386, 20.661], [4.25, 1.656, 17.394], [9.486, 8.309, 24.436], [9.242, 9.54, 20.339], [4.233, 9.599, 24.812], [7.737, 7.157, 24.864], [6.168, 0.508, 19.317], [6.328, 5.3, 17.159], [4.379, 5.727, 21.209], [5.342, 5.986, 19.223], [7.738, 5.726, 23.338], [7.629, 2.095, 18.965], [9.153, 0.723, 19.22], [9.146, 10.459, 12.65], [6.034, 9.581, 20.742], [8.754, 6.652, 17.29], [2.526, 9.27, 20.594], [4.235, 7.159, 24.864], [4.238, 4.354, 24.809], [2.387, 3.84, 20.797], [0.465, 1.65, 19.148], [0.733, 9.6, 24.808], [4.236, 5.728, 23.338], [8.435, 4.691, 17.156], [7.914, 5.793, 21.227], [7.742, 1.913, 24.878], [4.238, 0.481, 23.35], [0.739, 4.356, 24.805], [5.306, 3.359, 16.687], [5.992, 9.567, 22.859], [2.488, 6.847, 23.04], [5.992, 3.063, 24.444], [2.49, 1.595, 23.055], [7.715, 2.999, 20.903], [5.987, 6.841, 23.047], [4.504, 8.018, 20.396], [2.485, 9.571, 22.854], [9.49, 4.32, 22.854], [2.491, 3.067, 24.44], [5.991, 1.592, 23.062], [4.321, 1.542, 19.465], [0.244, 5.829, 19.032], [9.488, 1.595, 23.058], [7.739, 0.478, 23.351], [0.654, 5.575, 21.255], [3.192, 10.192, 18.972], [4.328, 3.093, 20.975], [2.487, 8.311, 24.433], [2.765, 6.571, 15.737], [6.043, 4.265, 20.578], [0.737, 5.73, 23.332], [7.742, 4.353, 24.812], [9.482, 9.57, 22.857], [9.395, 4.244, 20.533], [2.76, 0.176, 16.94], [0.738, 7.16, 24.86], [4.013, 8.501, 13.125], [9.653, 3.188, 18.646], [1.463, 5.194, 17.1], [9.661, 7.35, 20.52], [10.63, 8.892, 14.694], [3.169, 0.574, 15.062], [1.982, 7.722, 15.843], [5.118, 8.736, 13.91], [7.375, 2.765, 17.156], [1.416, 5.344, 18.439], [0.489, 6.639, 20.253], [8.151, 7.676, 17.937], [7.22, 9.702, 13.824], [8.721, 8.756, 18.544], [2.781, 8.901, 13.497], [0.112, 2.208, 12.633], [8.36, 7.049, 20.866], [5.953, 9.67, 13.364], [2.683, 5.384, 16.39], [1.491, 7.658, 20.224], [6.037, 3.238, 14.879], [2.411, 2.207, 19.582], [4.677, 6.676, 20.261], [6.741, 7.519, 18.148], [0.477, 3.0, 20.858], [9.302, 8.812, 14.376], [6.16, 6.29, 18.082], [3.676, 4.469, 16.444], [8.56, 9.673, 13.608], [0.766, 7.788, 15.196]]}, "run_times": ["melt and quench of 2 cells with the learned potential PET-MAD, 64 runs (174 atoms): 2,327 to 4,877 s each on 4 vCPUs (AMD EPYC, Intel Xeon).", "r²SCAN relaxation, 128 runs (174 atoms): 106 to 581 s each on 16 vCPUs (AMD EPYC, Intel Xeon).", "HSE06 single point, 4 runs (174 atoms): 406 to 969 s each on 16 vCPUs (AMD EPYC, Intel Xeon)."]}